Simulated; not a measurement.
{"formula": "GeTe", "space_group": "R3m", "property": "a dopant's or impurity's charge states, levels and formation energy", "of": {"defect": "Ba on Ge's site"}, "series": ["Guests on Ge's site in GeTe (R3m)", "Ba on Ge's site in different crystals"], "results": {"r²SCAN+rVV10": {"method": {"name": "r²SCAN+rVV10 supercell at one k-point, searched from several starting structures in PBEsol, corrected for its size, and set against HSE06's band edges, with the energies of the states that are stable or nearly so from a larger supercell of 100 atoms at four k-points", "program": "VASP 6.6.1 for the supercells and the alignment of the band edges, and our DFT code for the host's permittivities, gap in HSE06 and competing phases, with our own scripts for the search, the relaxations and the size correction", "known_error": "As it's run here, against 16 measured levels of s and p elements on a site (12 in Si or Ge), this method was 0.09 eV off on average, or 7% of the gap (34% at worst), where guessing mid-gap is 31% off. That passed our mark. It gave no value for 2 more. For impurities of all sorts it missed our pass mark in Ge, since it lacked over a fifth of the levels and it often mistook the change from one guest to another: 29 levels were 24% of the gap off on average, and mostly too high. The tests of the method as it's run here weren't blind: the calculation, and our rules for which values count, were refined after results on those cases had been seen, though nothing was fitted to them. Formation energies were checked only for 8 interstitial 3d metals in Si, and were 0.43 eV (16%) from measured ones on average, and mostly too low.", "formation_energies": "They are VASP's, all lowered by 0.03 eV, which is our DFT code's difference from it on single points at a charge of 0, each with its own elements. That is because VASP's PAW files here are lighter."}, "values": {"host_band_gap_in_HSE06_eV": 0.72, "stable_charges": [0], "transition_levels": [], "formation_energy_with_fermi_level_at_valence_band_top_eV": {"0": 1.69, "-2": 3.61, "-3": 4.49}, "formation_energy_with_fermi_level_in_mid_gap_eV": 1.69, "growth_for_these_energies": {"favours_the_defect": "most", "chemical_potentials_from_elements_at_0_K_eV": {"Ba": -4.39, "Ge": 0.0}, "in_equilibrium_with": ["elemental Ge", "solid Ba₂Ge₂Te₅ from the Materials Project"]}}, "bader_charges": {"method": "Bader's partition of r²SCAN+rVV10's density in our DFT code, on VASP's structures and spins, in units of e. They are usually much smaller than formal charges.", "by_the_cell's_charge": {"0": {"guest": 1.32, "atom_that_it_replaces": 0.39, "nearest_neighbours": [{"element": "Te", "count": 6, "mean_charge": -0.55, "in_the_perfect_crystal": -0.39}]}}}, "second_code": {"method": "Our DFT code repeated the stable states in r²SCAN+rVV10 as single points on VASP's structures and spins, with its own PAW files and its own energies of the elements. It then searched each for a lower electronic state, with the spin free and the atoms held. The structures, the band edges, any change in a larger supercell and any hydrogen-like estimate are taken from the first calculation, so those aren't checked.", "formation_energy_from_the_elements_in_mid_gap": {"VASP_eV": -2.67, "dft_eV": -2.71, "difference_as_percent": -1.2}, "search_by_charge": {"0": "It found no state more than 0.05 eV lower."}}}, "HSE06": {"method": {"name": "HSE06 supercell at one k-point, with the atoms relaxed from where r²SCAN+rVV10 left them after a search in PBEsol, and corrected for its size, with r²SCAN+rVV10's changes of energy in a larger supercell of 100 atoms at four k-points", "program": "Our DFT code, after the semilocal runs in VASP 6.6.1, with our own scripts for the search, the relaxations and the size correction", "known_error": "As it's run here, against 18 measured levels of s and p elements on a site (13 in Si or Ge), this method was 0.08 eV off on average, or 9% of the gap (36% at worst), and mostly too high, where guessing mid-gap is 32% off. That passed our mark. For impurities of all sorts it missed our pass mark in Ge, since it lacked over a fifth of the levels and it often mistook the change from one guest to another: 30 levels were 24% of the gap off on average, and mostly too high. The tests of the method as it's run here weren't blind: the calculation, and our rules for which values count, were refined after results on those cases had been seen, though nothing was fitted to them."}, "values": {"host_band_gap_eV": 0.72, "stable_charges": [0], "transition_levels": []}}, "DD-RSH-CAM": {"method": {"name": "DD-RSH-CAM supercell at one k-point, with the atoms relaxed from where r²SCAN+rVV10 left them after a search in PBEsol, and corrected for its size, with r²SCAN+rVV10's changes of energy in a larger supercell of 100 atoms at four k-points", "program": "Our DFT code, after the semilocal runs in VASP 6.6.1, with our own scripts for the search, the relaxations and the size correction", "known_error": "As it's run here, against 16 measured levels of s and p elements on a site (13 in Si or Ge), this method was 0.10 eV off on average, or 10% of the gap (42% at worst), and mostly too high, where guessing mid-gap is 31% off. That passed our mark. It gave no value for 2 more. For impurities of all sorts it missed our pass mark in Ge, since it lacked over a fifth of the levels and it often mistook the change from one guest to another: 30 levels were 23% of the gap off on average, and mostly too high. The tests of the method as it's run here weren't blind: the calculation, and our rules for which values count, were refined after results on those cases had been seen, though nothing was fitted to them."}, "values": {"host_band_gap_eV": 0.54, "stable_charges": [0], "transition_levels": []}}}, "formation_energy_from_the_elements_in_mid_gap": {"about": "The guest comes from its element at 0 K, and any atom that it replaces returns to its own, so no compound limits their chemical potentials. The Fermi level is in the middle of HSE06's gap, and each method has its own lowest charge there. The elements have r²SCAN's structures and magnetic orders in each method, but for weak moments and moves worth under 0.05 eV, and any change that r²SCAN found in a larger supercell is added in each. Unless it's noted otherwise, the r²SCAN and rev-vdW-DF2 values are VASP's, shifted by our DFT code's difference from it on single points in r²SCAN. The HSE06 value comes from the same code and supercells as its levels, with no dispersion forces. The rev-vdW-DF2 value comes from single points in VASP on r²SCAN's structures and spins, at each charge within 0.5 eV of the lowest in r²SCAN. HSE06's and rev-vdW-DF2's formation energies haven't been checked against measurements.", "r²SCAN+rVV10": {"program": "VASP, shifted towards our DFT code", "charge": 0, "energy_eV": -2.71}, "HSE06": {"program": "our DFT code", "charge": 0, "energy_eV": -2.52, "by_charge_with_fermi_level_at_valence_band_top_eV": {"0": -2.52}}, "rev-vdW-DF2": {"program": "VASP, shifted towards our DFT code", "charge": 0, "energy_eV": -2.12}, "agreement": {"on_the_sign": "they agree", "spread_eV": 0.59, "spread_as_percent_of_the_mean_size": 24}}, "explaining_quantities": {"about": "These are for the first supercell, and the charges that came out stable, except those whose energy is only an estimate. Each functional relaxes from the last one's structure, and stops once it's predicted to gain under 8 meV more (16 in r²SCAN, after its first step), so distances may be a few hundredths of an Å off its own minimum, or still the last one's. One k-point can split bonds that should be equal, by as much as 6% for a soft centre in a narrow gap, and so a splitting of that size doesn't show a real distortion. A guest's move off its site may be false too. Orbitals are Kohn–Sham ones at the supercell's one k-point, which misses the band edges, and count from that functional's own valence-band top with no correction for the cell's charge, so they aren't transition levels. The nearest atoms needn't all be bonded.", "host_band_edges_on_r²SCAN+rVV10's_structure_with_the_mean_potentials_aligned": {"r²SCAN+rVV10": {"valence_band_top_eV": 0.0, "conduction_band_bottom_eV": 0.52}, "HSE06": {"valence_band_top_eV": -0.11, "conduction_band_bottom_eV": 0.61}}, "host_static_permittivity_in_r²SCAN_principal_values": [39.2, 105.8, 105.8], "r²SCAN+rVV10": {"moments_and_shares": "within VASP's atomic spheres", "nearest_atoms_of_the_replaced_atom_Å": {"Te": [2.8, 2.86, 2.86, 3.17, 3.18, 3.23]}, "by_charge": {"0": {"nearest_atoms_Å": {"Te": [3.25, 3.27, 3.27, 3.27, 3.3, 3.3]}, "guest_off_its_site_Å": 0.27, "largest_move_of_a_host_atom_Å": 0.33, "the_cell's_moment_μB": 0, "highest_filled_orbital": {"eV": -0.39, "percent_on_the_guest": 1}, "lowest_empty_orbital": {"eV": 0.83, "percent_on_the_guest": 0}}}}, "HSE06": {"moments_and_shares": "Hirshfeld's and Voronoi's, in our DFT code", "nearest_atoms_of_the_replaced_atom_Å": {"Te": [2.8, 2.86, 2.86, 3.18, 3.18, 3.23]}, "by_charge": {"0": {"nearest_atoms_Å": {"Te": [3.25, 3.25, 3.27, 3.27, 3.31, 3.32]}, "guest_off_its_site_Å": 0.29, "largest_move_of_a_host_atom_Å": 0.34, "the_cell's_moment_μB": 0, "highest_filled_orbital": {"eV": -0.45, "percent_on_the_guest": 2}, "lowest_empty_orbital": {"eV": 1.1, "percent_on_the_guest": 1}}}}, "DD-RSH-CAM": {"moments_and_shares": "Hirshfeld's and Voronoi's, in our DFT code", "nearest_atoms_of_the_replaced_atom_Å": {"Te": [2.81, 2.87, 2.87, 3.17, 3.17, 3.22]}, "by_charge": {"0": {"nearest_atoms_Å": {"Te": [3.24, 3.27, 3.27, 3.28, 3.3, 3.3]}, "guest_off_its_site_Å": 0.25, "largest_move_of_a_host_atom_Å": 0.32, "the_cell's_moment_μB": 0, "highest_filled_orbital": {"eV": -0.43, "percent_on_the_guest": 2}, "lowest_empty_orbital": {"eV": 0.84, "percent_on_the_guest": 0}}}}}, "structure": {"host": {"relaxed_in": "r²SCAN+rVV10", "relaxed_by": "our DFT code", "cell": {"a": 4.171, "c": 10.808}, "sites": [["Ge", "3a", 0, 0, 0], ["Te", "3a", 0, 0, 0.4678]], "starting_structure": "a calculated one from the Materials Project"}, "defect_in_r²SCAN+rVV10": {"supercell_vectors_Å": [[0.0, 0.0, -10.808], [10.428, 6.021, -3.603], [0.0, -12.042, -3.603]], "the_16_nearest_atoms_from_the_guest_by_charge_Å": {"0": [["Te", -2.21, -1.27, 2.03], ["Te", 0.07, -2.52, -2.08], ["Te", -2.15, 1.33, -2.08], ["Te", 2.23, 1.29, -2.01], ["Te", 2.34, -1.24, 1.97], ["Te", 0.1, 2.64, 1.98], ["Ge", 2.13, -3.59, 0.32], ["Ge", -2.04, 3.64, 0.32], ["Ge", -2.1, -3.61, 0.34], ["Ge", -4.18, -0.01, 0.34], ["Ge", 4.21, -0.01, 0.36], ["Ge", 2.1, 3.65, 0.36], ["Ge", -2.06, -1.19, -3.5], ["Ge", 2.13, -1.18, -3.49], ["Ge", 0.04, 2.44, -3.49], ["Ge", -0.03, -2.42, 3.87]]}}}, "notes": {"on all the methods": ["Charges from +2 to −4 were calculated, in a supercell of 50 atoms whose images lie 10.8 Å apart. There, at one mean-value k-point, away from Γ, VASP relaxed 56 defect structures with PBEsol, and then, with r²SCAN+rVV10, the best at each charge that the defect held. A relaxation stops, often at its first step in the second functional, once it is predicted to gain under 4 meV more in the first or 8 meV in the second (16 after its first step), and that gain is counted. One that runs out of steps may have up to 50 meV left. The size correction (after Kumagai and Oba) uses a static permittivity of 39 to 106 by axis. Of the structures in PBEsol, 20 began from random distortions, at charges of 0, −2 and −3. Where PBEsol left other forms near the best there, the lowest few were relaxed in r²SCAN+rVV10 too. That stage found no clearly lower state that is counted.", "An electron that might trap itself beside it wasn't sought.", "Only the nearest neighbours are listed, so longer bonds may be left out.", "Every value leaves out spin–orbit coupling, which in r²SCAN+rVV10 narrows the host's gap by 0.10 eV (20%).", "The host was relaxed with its symmetry kept. On a coarser k-mesh that both codes took, VASP's gap with the supercell's PAW files differs from our DFT code's in HSE06 by −0.020 eV (−2.7%), and in DD-RSH-CAM by +0.030 eV (+5.5%).", "DD-RSH-CAM's share of exact exchange comes from the electronic permittivity in r²SCAN, and wasn't made self-consistent. Fitted to the screening in the random-phase approximation on r²SCAN's bands, its inverse range is 1.21 Å⁻¹.", "The search can still miss a lower structure. In 91 settled defects of a random sample, twelve further random starting structures at each charge that they held lowered the least energy at some Fermi level by over 0.1 eV in 11, in r²SCAN's first supercell. The median of those falls was 0.4 eV (17% of the gap), and the largest 1.9 eV. Counting unstable charges too, 27 of 424 states fell by over 0.1 eV. This record's values include no such further random structures.", "To scale any error here, 0.1 eV is 14% of this crystal's gap in HSE06. The tests and other runs of ours that the methods' notes cite mostly used earlier builds of the programs."], "on r²SCAN+rVV10": ["Aligned by the mean electrostatic potential, HSE06's valence-band top lies 0.11 eV below r²SCAN+rVV10's, and its conduction-band bottom 0.09 eV above r²SCAN+rVV10's, whose gap is 0.52 eV with the supercell's settings. Unless it is said below, a deep level stays put while those edges move, so its depth changes by that edge's shift.", "With r²SCAN+rVV10, VASP also relaxed the states that are stable or nearly so in a larger supercell, of 100 atoms whose images lie 14.0 Å apart, and corrected them likewise. That changed their energies by −0.05 eV at 0 and +0.19 eV at −2. In that cell they and the perfect crystal were last relaxed with four k-points in place of one, which by itself changed their energies by up to 0.13 eV, except that a state with a trapped or a widely spread carrier kept one, and takes that change from a state without it. One k-point had distorted the perfect crystal there, by 0.06 Å (root mean square), which the four undid. The first supercell keeps such a distortion, of 0.04 Å in r²SCAN+rVV10, so its structures are less sure. The results include those changes, while the structures are the first cell's. Any other charge takes the change of the nearest one that was repeated. Counting from the valence-band top, the first cell alone gave no level in the gap.", "The defect is neutral at every Fermi level, with no level in the gap. No negative state was found to be stable in the gap (though the crossing (0/−2) lies only 0.24 eV inside the conduction band).", "At a charge of 0, it has 6 Te at 3.25 to 3.30 Å, where Ge had 6 Te at 2.81 to 3.23 Å, and lies 0.3 Å off the site.", "At a charge of −2, −3 and −4, where it isn't stable, the last carriers may be the band's own, which only so small a cell holds near the defect.", "The chemical potentials rest on energies at 0 K in r²SCAN+rVV10, by our DFT code, of the elements, the host and any competing phases, each relaxed within its symmetry and searched for lower magnetic states in small cells. Those phases were picked from lists of known and predicted crystals by earlier calculations and learned potentials' estimates, so one may have been missed. Unmeasured cells that seem to be only the host with a little of the guest weren't counted."], "on HSE06": ["Our DFT code then relaxed the perfect cell and four of the defect's structures in HSE06, on the same lattice but without dispersion forces. The perfect cell's atoms moved by up to 0.01 Å, which gained 0.01 eV, and the defect's structures were given the same moves beforehand. The valence-band top and the gap of 0.72 eV are HSE06's by our DFT code for the crystal's own cell, whose atoms were relaxed likewise, but on a k-mesh and with its symmetry kept. That hardly changed the gap.", "At each structure's end our DFT code searched for a lower electronic state, with the net spin free. The atoms were held in that search, so it can miss a state that is lower only once they have moved. For the states that count it found none more than 0.03 eV lower.", "With r²SCAN+rVV10, VASP also relaxed the states that are stable or nearly so in a larger supercell, of 100 atoms whose images lie 14.0 Å apart, and corrected them likewise. That changed their energies by −0.05 eV at 0 and +0.19 eV at −2. In that cell they and the perfect crystal were last relaxed with four k-points in place of one, which by itself changed their energies by up to 0.13 eV, except that a state with a trapped or a widely spread carrier kept one, and takes that change from a state without it. One k-point had distorted the perfect crystal there, by 0.06 Å (root mean square), which the four undid. The first supercell keeps such a distortion, of 0.04 Å in r²SCAN+rVV10, so its structures are less sure. HSE06 wasn't run in that cell, and its energies at those charges are given the same changes. Any other charge takes the change of the nearest one that was repeated.", "The defect is neutral at every Fermi level, with no level found in the gap. No positive state was found to be stable in the gap. No negative state was found to be stable in the gap (though the crossing (0/−2) lies only 0.21 eV inside the conduction band).", "Counting from the valence-band top, the study from r²SCAN+rVV10's energies, in the same gap, has no level in the gap.", "At a charge of 0, it has 6 Te at 3.25 to 3.32 Å, where Ge had 6 Te at 2.81 to 3.24 Å, and lies 0.3 Å off the site.", "The defect's own relaxation in HSE06 gained 0.01 eV at 0, 0.03 eV at −2, 0.08 eV at −3 and 0.10 eV at −4."], "on DD-RSH-CAM": ["Our DFT code then relaxed the perfect cell and four of the defect's structures in DD-RSH-CAM, on the same lattice but without dispersion forces. The perfect cell's atoms moved by up to 0.01 Å, which gained 0.01 eV, and the defect's structures were given the same moves beforehand. The valence-band top and the gap of 0.54 eV are DD-RSH-CAM's by our DFT code for the crystal's own cell, whose atoms were relaxed likewise, but on a k-mesh and with its symmetry kept. That narrowed the gap by 0.01 eV. DD-RSH-CAM's share of exact exchange falls from 100% at short range to 3% at long range, which is the inverse of the crystal's electronic permittivity, and is half way between at 0.4 Å.", "At each structure's end our DFT code searched for a lower electronic state, with the net spin free. The atoms were held in that search, so it can miss a state that is lower only once they have moved. For the states that count it found none more than 0.03 eV lower.", "With r²SCAN+rVV10, VASP also relaxed the states that are stable or nearly so in a larger supercell, of 100 atoms whose images lie 14.0 Å apart, and corrected them likewise. That changed their energies by −0.05 eV at 0 and +0.19 eV at −2. In that cell they and the perfect crystal were last relaxed with four k-points in place of one, which by itself changed their energies by up to 0.13 eV, except that a state with a trapped or a widely spread carrier kept one, and takes that change from a state without it. One k-point had distorted the perfect crystal there, by 0.06 Å (root mean square), which the four undid. The first supercell keeps such a distortion, of 0.04 Å in r²SCAN+rVV10, so its structures are less sure. DD-RSH-CAM wasn't run in that cell, and its energies at those charges are given the same changes. Any other charge takes the change of the nearest one that was repeated.", "The defect is neutral at every Fermi level, with no level found in the gap. No positive state was found to be stable in the gap. No negative state was found to be stable in the gap (though the crossing (0/−2) lies only 0.19 eV inside the conduction band).", "Counting from the valence-band top, the study from r²SCAN+rVV10's energies, in HSE06's gap of 0.7 eV, has no level in the gap.", "At a charge of 0, it has 6 Te at 3.24 to 3.30 Å, where Ge had 6 Te at 2.82 to 3.22 Å, and lies 0.3 Å off the site.", "The defect's own relaxation in DD-RSH-CAM gained 0.00 eV at 0, 0.01 eV at −2, 0.02 eV at −3 and 0.02 eV at −4."]}, "run_times": ["HSE06 single point, with a search for lower states, in our DFT code (50 atoms): 167 s on 8 vCPUs (AMD EPYC).", "HSE06 relaxation, with a search for lower states, in our DFT code (50 atoms): 144 s on 8 vCPUs (AMD EPYC).", "HSE06 band edges of the host in our DFT code (2 atoms): 6 s on 16 vCPUs (AMD EPYC).", "HSE06 relaxation of the host's own cell in our DFT code (2 atoms): 12 s on 8 vCPUs (AMD EPYC).", "HSE06 band edges of the host in our DFT code (2 atoms): 37 s on 8 vCPUs (Intel Xeon).", "HSE06 relaxation, with a search for lower states, in our DFT code, 5 runs (50 atoms): 13 to 24 s each on one H200.", "DD-RSH-CAM single point, with a search for lower states, in our DFT code (50 atoms): 220 s on 8 vCPUs (AMD EPYC).", "DD-RSH-CAM relaxation, with a search for lower states, in our DFT code (50 atoms): 124 s on 8 vCPUs (AMD EPYC).", "DD-RSH-CAM band edges of the host in our DFT code (2 atoms): 9 s on 16 vCPUs (AMD EPYC).", "DD-RSH-CAM relaxation of the host's own cell in our DFT code (2 atoms): 9 s on 8 vCPUs (AMD EPYC).", "DD-RSH-CAM band edges of the host in our DFT code (2 atoms): 42 s on 8 vCPUs (Intel Xeon).", "DD-RSH-CAM relaxation, with a search for lower states, in our DFT code, 4 runs (50 atoms): 17 to 28 s each on one H200.", "HSE06 single point of a reference in our DFT code, 2 runs (1 to 2 atoms): 9 to 16 s each on 8 vCPUs (AMD EPYC).", "r²SCAN+rVV10 single point, with a search for lower states, in our DFT code, 2 runs (50 atoms): 91 to 101 s each on 8 vCPUs (Intel Xeon).", "r²SCAN+rVV10 single point of a reference in our DFT code, 2 runs (1 to 2 atoms): 3 to 5 s each on 8 vCPUs (AMD EPYC, Intel Xeon)."]}